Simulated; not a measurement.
{"step": "Rh(acac)(CO)2* → Rh(CH3C(O)CHC(CH2)O)(CO)2* + H*", "covered_by": "O*, 8 in the cell, or 5.1 a nm²", "abbreviations": {"acac": "acetylacetonate, C5H7O2"}, "face": "Rh(111)", "about": "Part of a network of reactions for the thermal atomic layer deposition of Rh on itself. The slab was cut from the crystal at rev-vdW-DF2's lattice (a = 3.811 Å), and is 6.6 Å thick, with its lowest 50% of atoms held. In rev-vdW-DF2's tests of this slab with Cl, CO and an adatom, a finer k-mesh than the energies' moved an energy of adsorption by up to 0.01 eV (0.6%), a wider cell (where the site was the same) by 0.04 eV (2.1%), and more held layers by 0.06 eV (3.0%), where the percentages are of those energies' mean size. The clean slab has no moment in rev-vdW-DF2, but r²SCAN+rVV10 has a magnetic state that is 3 meV an atom lower, which isn't used.", "method": "Plane-wave PAW DFT in our DFT code. rev-vdW-DF2 made the structures and vibrations, from starts that learned potentials proposed, and r²SCAN+rVV10, optB88-vdW and RPBE are single points on those structures. optB88-vdW is close kin to rev-vdW-DF2, so their agreement shows little. RPBE has no dispersion, so it binds large fragments too weakly, to the slab and to each other. A star marks what is adsorbed. Energies are electronic, with no zero-point energy unless they say so. PET-MAD ran with D3 dispersion. The slab is Rh100, with its lowest 50 atoms held, in a cell of 1.57 nm² by 25 Å, with a dipole correction. Its k-mesh is 2×2 shifted for structures and 3×3 for energies, which are extrapolated from a Gaussian smearing of 0.2 eV. Each energy had a search for lower electronic states. rev-vdW-DF2's also tested for a magnet, and the other methods have spin only where it found one. In a bond or a structure the slab's atoms are marked (s) and the layer's (l), and z is from the slab's highest atom under the layer alone. Atoms count as bonded within 1.22 times the sum of their covalent radii plus 0.1 Å, and hollows of different stacking aren't told apart. Wavenumbers are with the slab held still, so by the reduced mass the stretch of a bond to one of its atoms is too low, by up to about half where that atom is much the lighter. The layer is held still too, so the stretch of a heavy atom's bond to one of its light atoms can be several times too low. The layer's copies are spectators, and whatever the equation names is added to them. Every structure has that same count, which stay whole on the slab but are arranged anew, and its energy is taken against the layer alone, as its own search arranged it, which needn't be the lowest way. What is added can squeeze the spectators into the rest of a small cell, which can cost more than on a wide face at this coverage. Only a metal atom that is added, bare or in a complex, may bond to spectators, and not if one of its ligands is their like. Any other bond to one counts as another species, and so as another step. Whether such a layer would form, or last at a process's temperature, isn't tested here. Each reactant and product is at its lowest found, in a cell of its own with the whole layer. But Rh(acac)(CO)2* was sought by landing the free molecule, so a lower form may lie behind a barrier. A path may pass through such a form, and the values still count from the given one.", "the_layer_alone_in_rev-vdW-DF2": {"copies_by_their_bonds": {"O to 3 Rh": 8}}, "search": "The learned potential PET-MAD began 18 scans and 40 guesses with the bonds half made, tried tops in 64 further arrangements of the spectators, and refined the lowest. DFT tried 3 of its lowest paths, and a lower one may exist. Moves between sites, of the spectators too, are taken to be faster than the step.", "known_errors": ["Against 15 barriers of small molecules on Ru, Rh, Ir and NiAl, derived from measurements (three are those of functionals that match molecular beams, one of them RPBE), the mean absolute error was 0.41 eV (46% of the mean size) in rev-vdW-DF2, 0.50 (55%) in r²SCAN+rVV10, 0.35 (39%) in optB88-vdW and 0.16 (18%) in RPBE. On average rev-vdW-DF2 put the 7 from the gas 0.56 eV (77%) too low, the 5 splittings on the surface 0.29 eV (31%) too low and the 3 recombinations 0.28 eV (22%) too high. In rev-vdW-DF2, 29 differences between them of over 0.2 eV (0.87 on average) were 58% off, and 86% had the right sign. So rev-vdW-DF2 missed our pass mark (0.2 eV and 25%, with differences under 50% off and 85% right in sign). RPBE met it. Trends between faces are barely tested. No measured case had a halogen, a precursor or a large ligand, or was on Mo or a silicide.", "In all 26 whole reactions that were checked against tabulated enthalpies (of metal halides, carbonyls and RuO₄), all four methods put the way from the gaseous precursor to the film too far uphill, by a mean 1.6 to 1.9 eV a molecule (47% to 57% of the mean size). Their spread doesn't show this error, and how it's shared among the steps is unknown.", "That check is of clean faces. Among spectators only two values were checked, water's binding among O on Ru and CO's barrier to burning among O on Rh (with 0.44 of a layer, against the measured 0.5), and the mean absolute error was 0.18 eV (20% of the mean size) in rev-vdW-DF2, 0.33 (37%) in r²SCAN+rVV10, 0.18 (21%) in optB88-vdW and 0.27 (30%) in RPBE. These are too few for a pass.", "A lower arrangement may exist. A fragment that is no step's reactant has seldom had such a start.", "Of 161 random states and tops on covered faces, a search twice as long from another seed found one lower by over 0.1 eV for 29 (18%), by 1.12 eV at most, and only a higher one for 25. It found one for 1 of the 2 that had none.", "In 14 random cases with no spin in the narrower cells, VASP's r²SCAN+rVV10 gave the saddles' heights over their two ends within 0.008 eV of this program's on average (1.0% of their mean size), and 0.04 eV at worst."], "outcome": "The top is a saddle that was converged on DFT's forces, with a negative curvature along its mode. DFT relaxations from its two sides gave the structures before and after it. Those could stop at 0.05 eV/Å, so either may be a shelf and no true minimum.", "top_above_the_reactants_eV": {"covered": {"rev-vdW-DF2": 0.44, "r²SCAN+rVV10": 0.37, "optB88-vdW": 0.57, "RPBE": 0.72, "range": "0.35 eV, 67% of their mean size (0.20 eV without RPBE)"}, "clean": {"rev-vdW-DF2": 0.35, "r²SCAN+rVV10": 0.33, "optB88-vdW": 0.43, "RPBE": 0.42}}, "top_above_the_free_molecule_eV": {"covered": {"rev-vdW-DF2": -2.11, "r²SCAN+rVV10": -2.84, "optB88-vdW": -2.06, "RPBE": 0.83, "range": "3.67 eV, 187% of their mean size (0.78 eV without RPBE)", "signs": "differ, but only by RPBE's"}, "clean": {"rev-vdW-DF2": -2.92, "r²SCAN+rVV10": -3.62, "optB88-vdW": -2.84, "RPBE": -0.25}}, "rise_of_the_top_from_the_clean_face_eV": {"rev-vdW-DF2": 0.81, "r²SCAN+rVV10": 0.78, "optB88-vdW": 0.78, "RPBE": 1.08, "range": "0.30 eV, 35% of their mean size (0.03 eV without RPBE)", "signs": "agree"}, "entrance": "PET-MAD pressed the molecule through the layer onto the slab and lifted it off in several ways, and DFT relaxed only the highest point of the lowest one or two, with the height of its centre held and springs that keep its bonds from stretching far, which can raise it. A point whose layer then moved by over 0.8 Å is passed over, so the easiest way in may be lower. It lay 3.4 Å from the slab, and at -0.74 eV against the free molecule in rev-vdW-DF2. So no clear barrier over the gas was seen, but the potential may hide one further in.", "rates": {"about": "By transition-state theory, at kT/h over the highest in free energy of the top and the two sides, with no tunnelling, diffusion or count of equivalent paths. Where two fragments meet, a constant is per site, and is to be multiplied by both coverages. The adsorbate's atoms vibrate harmonically on a rigid slab, with imaginary modes and those under 50 cm⁻¹ raised to that, which understates the entropy of what is loosely bound. They leave out the layer's own vibrations and the entropy of its arrangements. The products apart have no energy here, so no rise to them is counted.", "°C": [200, 300, 400], "forward": {"rev-vdW-DF2_zero_point_change_to_the_top_eV": -0.15, "rev-vdW-DF2_prefactor_over_the_top_at_300_°C_per_s": "1.3e+12", "log10_rate_constant_per_s": {"rev-vdW-DF2": [9.1, 9.6, 10.0], "r²SCAN+rVV10": [9.7, 10.2, 10.5], "optB88-vdW": [7.6, 8.4, 9.0], "RPBE": [6.0, 7.1, 7.9], "range": [3.7, 3.1, 2.6], "range_without_RPBE": [2.1, 1.8, 1.5]}}, "from_the_gas": {"about": "Of an ideal gas that is trapped at every collision, and then either leaves or takes this step, on 15 sites a nm². It assumes a free way to where the path begins, which may be a ready hole in the layer, so the real chance may be orders of magnitude lower.", "collisions_per_site_and_s_at_10_Pa": [5000.0, 4600.0, 4200.0], "log10_chance_per_collision_if_the_way_in_is_free": {"rev-vdW-DF2": [0.0, 0.0, 0.0], "r²SCAN+rVV10": [0.0, 0.0, 0.0], "optB88-vdW": [0.0, 0.0, 0.0], "RPBE": [-15.1, -13.7, -12.7], "range": [15.1, 13.7, 12.7], "range_without_RPBE": [0.0, 0.0, 0.0]}}}, "in_rev-vdW-DF2": {"apart": {"Rh(acac)(CO)2*": "Rh to 3 Rh; C to 1 Rh (×3)"}, "along_the_path": {"before": {"eV_against_the_top_on_the_structures_mesh": -0.45, "parting_C11–H13_Å": 1.1, "bonded": "Rh to 3 Rh; C to 1 Rh (×3)"}, "top": {"eV_against_the_top_on_the_structures_mesh": 0.0, "parting_C11–H13_Å": 1.46, "bonded": "Rh to 3 Rh; C to 1 Rh (×5); H to 2 Rh"}, "after": {"eV_against_the_top_on_the_structures_mesh": -0.27, "parting_C11–H13_Å": 2.12, "bonded": "Rh to 3 Rh; C to 1 Rh (×4); H to 3 Rh"}}, "at_the_top": {"bonds_to_the_slab_Å": {"Rh1–Rh(s)": [2.54, 2.68, 2.77], "C8–Rh(s)": [2.22], "C10–Rh(s)": [2.52], "C11–Rh(s)": [2.31], "H13–Rh(s)": [1.71, 2.01], "C16–Rh(s)": [1.97], "C18–Rh(s)": [1.96]}, "own_bonds_Å": {"C2–C6": 1.5, "Rh1–O7": 2.09, "C6–O7": 1.27, "C6–C8": 1.45, "C8–C10": 1.48, "C10–C11": 1.46, "Rh1–O15": 2.07, "C10–O15": 1.29, "Rh1–C16": 2.03, "C16–O17": 1.17, "Rh1–C18": 2.05, "C18–O19": 1.17}, "bader_charge_e": -0.12, "bader_charges_e": {"Rh1": 0.66, "C2": 0.01, "C6": 0.8, "O7": -1.06, "C8": -0.12, "C10": 0.73, "C11": -0.11, "O15": -1.06, "C16": 0.86, "O17": -1.06, "C18": 0.86, "O19": -1.05}, "work_function_eV": {"the_layer_alone": 6.08, "with_it": 5.51}, "wavenumbers_cm-1": "742i 59 67 84 87 106 113 151 153 166 176 211 221 238 252 279 294 301 368 385 389 392 410 441 446 459 484 543 580 654 667 803 883 915 934 984 1000 1065 1078 1152 1218 1339 1344 1389 1399 1404 1424 1478 1539 1838 1853 2942 2992 3013 3016 3060 3080", "to_the_nearest_spectators_Å": ["H9–O(l) 2.47", "H4–O(l) 2.69", "H14–O(l) 2.75"], "structure_Å": "Rh1 0.00 0.00 2.11; C2 -4.01 -1.14 3.42; H3 -3.99 -0.97 4.51; H4 -4.98 -0.82 3.04; H5 -3.86 -2.21 3.24; C6 -2.88 -0.35 2.82; O7 -1.72 -0.86 2.94; C8 -3.14 0.95 2.23; H9 -4.15 1.32 2.45; C10 -2.10 2.00 2.39; C11 -2.52 3.39 2.36; H12 -3.57 3.58 2.61; H13 -2.45 4.29 1.21; H14 -1.80 4.05 2.87; O15 -0.89 1.76 2.75; C16 0.79 -1.87 2.04; O17 1.13 -2.59 2.90; C18 1.82 0.93 2.08; O19 2.45 1.32 3.00; Rh(s) 0.52 -1.68 0.09; Rh(s) -0.88 0.68 -0.17; Rh(s) 1.78 0.77 0.13; Rh(s) -3.50 0.62 0.07; Rh(s) -2.28 3.00 0.09; Rh(s) -3.61 5.36 -0.04; O(l) -6.14 2.18 1.27; O(l) -6.21 -2.44 1.27; O(l) 0.35 4.56 1.24"}}, "notes": ["In RPBE the reactant lies above the free molecule at this structure, so barriers and rates from that state mean little there."], "run_times": ["a search for a fragment's layers with the learned potential PET-MAD (133 atoms): 1,316 s on 16 vCPUs (AMD EPYC).", "anneals by molecular dynamics, and relaxations with a learned potential, and not DFT (108 atoms): 112 s on one shared H100.", "relaxations with a learned potential, and not DFT (108 atoms): 1 s on one shared H100.", "rev-vdW-DF2 relaxation of a slab in our DFT code, 4 runs (108 atoms): 73 to 109 s each on 16 vCPUs (AMD EPYC).", "rev-vdW-DF2 single point on a slab in our DFT code, with a search for lower electronic states, 4 runs (108 to 127 atoms): 47 to 1,023 s each on 16 vCPUs (AMD EPYC).", "a search for a fragment's poses with the learned potential PET-MAD (119 atoms): 940 s on 16 vCPUs (AMD EPYC).", "a search for a step's saddles with the learned potential PET-MAD, 2 runs (119 to 127 atoms): 912 to 1,053 s each on 16 vCPUs (AMD EPYC).", "a search for a fragment's poses among spectators with the learned potential PET-MAD (127 atoms): 1,226 s on 16 vCPUs (AMD EPYC).", "rev-vdW-DF2 search for a saddle and its ends in our DFT code, with the learned potential PET-MAD choosing the steps (127 atoms): 1,767 s on 16 vCPUs (AMD EPYC).", "r²SCAN+rVV10 single point on a slab in our DFT code, with a search for lower electronic states, 2 runs (108 to 127 atoms): 278 to 356 s each on 16 vCPUs (AMD EPYC).", "optB88-vdW single point on a slab in our DFT code, with a search for lower electronic states, 2 runs (108 to 127 atoms): 90 to 117 s each on 16 vCPUs (AMD EPYC).", "RPBE single point on a slab in our DFT code, with a search for lower electronic states, 2 runs (108 to 127 atoms): 76 to 80 s each on 16 vCPUs (AMD EPYC).", "rev-vdW-DF2 force constants of an adsorbate by finite differences in our DFT code, 4 runs (127 atoms): 812 to 1,168 s each on 16 vCPUs (AMD EPYC)."]}